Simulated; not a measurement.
{"formula": "FePd5Pt2", "space_group": "Pbam", "property": "Bader charges", "method": {"name": "r²SCAN, with Bader's analysis of the density", "program": "our DFT code", "known_error": "In our tests on over 100 crystals, our DFT code's and VASP's mean charges of an element differed by 0.01 e in the median, and by about 0.3 e at most, in perchlorates, where our DFT code's match a calculation with all the electrons."}, "notes": ["A Bader charge is not an oxidation state: in a salt it's usually smaller, and in an alloy it also counts how the atoms share the space.", "Our own script averages the atoms' charges, and gives any maximum of the density on a bond between two like atoms of a non-metal or metalloid to those atoms.", "Electrons between the atoms, as in an electride, count as an atom's unless the density has a maximum there.", "The values leave out spin–orbit coupling.", "The remaining notes are on the crystal's structure and ground state.", "r²SCAN puts the magnetic metals Cr, Fe and Co too low in energy beside many of their compounds, so one that has been made can seem unstable, most of all where that element is among its competing phases.", "r²SCAN can give a metal moments that are too large, or that the real one lacks, and can choose the wrong order."], "values": {"mean_charges_e": {"Fe": 0.95, "Pd": -0.03, "Pt": -0.4}, "mean_basin_volumes_Å3": {"Fe": 10.1, "Pd": 14.6, "Pt": 17.3}}, "structure": {"cell": {"a": 5.502, "b": 11.033, "c": 3.887}, "sites": [["Fe", "2a", 0, 0, 0], ["Pd", "2c", 0, 0.5, 0], ["Pd", "4g", -0.0045, 0.2449, 0], ["Pd", "4h", 0.2528, 0.8757, 0.5], ["Pt", "4h", 0.2406, 0.1205, 0.5]], "relaxed_in": "r²SCAN", "starting_structure": "a calculated one from the Alexandria database"}, "ground_state": {"method": "r²SCAN", "program": "our DFT code", "energy_above_hull_meV_per_atom": 8, "magnetic_order": "ferromagnetic"}, "run_times": {"this_property": ["Our DFT code, r²SCAN single point with Bader charges (16 atoms, 378 k-points, spin-polarised): 2.4 min on 16 vCPUs (Intel Xeon)."]}}